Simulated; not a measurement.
{"formula": "NiNb4S8", "space_group": "P6_3/mmc", "property": "relaxed structure and formation energy", "method": {"name": "r²SCAN", "program": "dft", "known_error": "On magnetic metals in our tests, it missed measured formation enthalpies by 0.08 eV per atom and volumes by 2% on average. Its competing phases and elements may have used any of our builds. Put on one zero, their energies agreed within 0.13 meV per atom in nine of ten, but about one magnetic run in fifty ended in another state."}, "notes": ["A learned potential took the relaxation's first steps, and DFT finished it. No distortion of lower symmetry was looked for, except any that an order of spins or orbitals brings, so the crystal may be unstable against one.", "The hull is built from a list of measured and predicted phases of these elements, in the same method. Most of those were relaxed by a learned potential and then loosely by DFT, which in a few left the potential's cell as it was.", "In our tests the cohesive energies of 22 transition metals missed by 0.4 eV per atom on average, and a compound carries its elements' errors in proportion.", "The states at the Fermi level are averaged over about 0.1 eV.", "A label such as Nb1 counts that element's sites, in the structure's order.", "The formation energy is relative to ferromagnetic fcc Ni, bcc Nb and orthorhombic S₈.", "Without a U, r²SCAN can turn an insulating sulfide or selenide with moments into a metal, as r²SCAN did GaV₄S₈ in our tests, though most such metals had no gap in HSE06 either.", "r²SCAN can give a metal moments that are too large, or that the real one lacks, and can choose the wrong order."], "values": {"formation_energy_eV_per_atom": -1.204, "energy_above_hull_meV_per_atom": 0, "cohesive_energy_eV_per_atom": 5.36, "band_gap_eV": 0.0, "states_at_fermi_level_per_eV_per_atom": 0.31, "unenhanced_sommerfeld_coefficient_mJ_per_K2_per_mol_of_atoms": 0.74, "density_g_per_cm3": 4.91, "volume_Å3_per_atom": 17.88, "magnetic_order": "ferromagnetic", "kind_of_order_is_decided_in_this_method": true, "net_moment_μB_per_formula_unit": 1.7, "dimensions_of_bonding": 3, "is_polar": false, "nearest_neighbours_Å": {"Ni–S": 2.42, "Nb–S": 2.45}, "neighbours": {"Ni": "6 S at 2.42 Å and 2 Nb at 3.00 Å [NiS₆ octahedron]", "Nb1": "6 S at 2.48 Å, 2 Ni at 3.00 Å and 6 Nb at 3.35 Å [NbS₆ trigonal prism]", "Nb2": "6 S (2 at 2.45 and 4 at 2.51 Å) and 6 Nb (2 at 3.21, 2 at 3.35 and 2 at 3.49 Å) [NbS₆ trigonal prism]", "S1": "3 Nb at 2.45 Å", "S2": "1 Ni at 2.42 Å and 3 Nb (1 at 2.48 and 2 at 2.51 Å)"}, "lowest_mixture_of_other_formulas": [{"formula": "NiNb3S6", "space_group": "P6_322", "share_of_atoms": 0.769, "formation_energy_eV_per_atom": -1.192, "structure_is_from": "the Materials Project"}, {"formula": "NbS2", "space_group": "R3m", "share_of_atoms": 0.231, "formation_energy_eV_per_atom": -1.213, "structure_is_from": "the Materials Project"}], "energy_above_that_mixture_meV_per_atom": -8}, "structure": {"cell": {"a": 6.692, "c": 11.988}, "sites": [["Ni", "2a", 0, 0, 0], ["Nb", "2b", 0, 0, 0.25], ["Nb", "6h", 0.493, 0.986, 0.25], ["S", "4f", "1/3", "2/3", 0.1166], ["S", "12k", 0.1667, 0.3334, 0.6209]], "relaxed_in": "r²SCAN", "before_relaxation": {"source": "a calculated one from the Materials Project", "space_group": "P6_3/mmc", "cell": {"a": 6.713, "c": 11.998}, "sites": [["Ni", "2a", 0, 0, 0], ["Nb", "2b", 0, 0, 0.25], ["Nb", "6h", 0.4929, 0.9858, 0.25], ["S", "4f", "1/3", "2/3", 0.116], ["S", "12k", 0.1667, 0.3334, 0.6203]]}}, "notes_on_the_results": {"notes": ["Through its 6 S, Ni shares faces with 2 Nb, and corners with 12 Nb. Through its 6 S, Nb1 shares faces with 2 Ni, and edges with 6 Nb. Through its 6 S, Nb2 shares edges with 6 Nb, and corners with 4 Ni.", "Learned potentials relaxed some other structures of this formula and put them higher, and DFT didn't calculate them. The nearest is in space group C2/m, and is estimated to lie about 105 meV per atom higher.", "The relaxed crystal is itself among the listed phases, one from the Materials Project, and the Materials Project or the COD lists a sample in its space group."]}, "run_times": {"relaxation_and_ground_state": ["r²SCAN single point, 2 runs (26 atoms): 20 s (144 k-points, light settings) and 28 s (32 k-points, spin-polarised) on 4 vCPUs (AMD EPYC).", "r²SCAN single point, 14 runs (spin-polarised): from 9 s (26 atoms, 75 k-points, light settings) to 3.2 min (104 atoms, 80 k-points) on 16 vCPUs (AMD EPYC), summing to 13 min.", "r²SCAN relaxation, 5 runs (spin-polarised): from 32 s (26 atoms, 144 k-points, 7 steps) to 3.0 min (104 atoms, 30 k-points, 6 steps) on 16 vCPUs (AMD EPYC), summing to 6.4 min.", "r²SCAN single point with band energies (26 atoms, 320 k-points, bands at 64 k-points, spin-polarised): 42 s on 16 vCPUs (AMD EPYC).", "Together these used 5.4 vCPU-hours."]}}